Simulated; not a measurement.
{"formula": "MgB2", "space_group": "P6/mmm", "property": "the phonon spectrum, its stability, and the vibrational entropy and zero-point energy", "method": {"name": "harmonic phonons, starting from the crystal as relaxed in r²SCAN", "program": "dft", "settings": {"functional": "PBEsol"}, "run_in": "PBEsol", "as_run": ["The crystal was first relaxed again in that method, from 9.55 to 9.48 Å³ per atom."], "by_quantity": ["standard entropy: PBEsol, harmonic, at 298 K, on the crystal relaxed again in that", "heat capacity: PBEsol, harmonic, at constant volume, at 298 K, on the crystal relaxed again in that", "highest phonon at Γ without LO–TO splitting: PBEsol, harmonic, on the crystal relaxed again in that"], "in_general": "Force constants come from frozen waves, after relaxing the crystal again if the functional is another, and the LO–TO splitting from Born charges. Anharmonicity is left out, so a structure that heat keeps stable can have imaginary modes. Soft modes depend strongly on the cell, and therefore on the functional. Nine in ten simple crystals' entropies lie within 6% of measured ones (76 tests; CRC Handbook; Robie and Hemingway, 1995). The DFT code gives the forces and Born charges. Our own scripts find the force constants and frequencies at the calculated wavevectors. phonopy interpolates between them, and the scripts sum over its modes."}, "notes": ["Dispersion: every mode's frequency in cm⁻¹ along three lines from Γ, in the reciprocal axes of the conventional cell, up to the wave that doubles the primitive cell. A point with * is interpolated."], "values": {"has_no_imaginary_phonon_by_PBEsol": true, "lowest_optical_phonon_at_Γ_(negative_if_imaginary)_by_PBEsol_in_cm⁻¹": 341, "highest_phonon_at_Γ_without_the_LO_shift_by_PBEsol_in_cm⁻¹": 692, "lowest_phonon_among_the_waves_that_double_the_cell_(negative_if_imaginary)_by_PBEsol_in_cm⁻¹": 231, "most_imaginary_phonon_(negative_or_0_if_there_is_none)_by_PBEsol_in_cm⁻¹": 0, "top_of_the_phonon_spectrum_by_PBEsol_in_cm⁻¹": 809, "mean_phonon_frequency_by_PBEsol_in_cm⁻¹": 481, "ratio_of_the_lowest_phonon_gap's_upper_edge_to_its_lower_(1_if_there_is_no_gap)_by_PBEsol": 1, "zero-point_energy_by_PBEsol_in_meV_per_atom": 89.5, "vibrational_entropy_at_298_K_by_PBEsol_in_J/(K·mol_of_atoms)": 11.5, "harmonic_heat_capacity_at_298_K_by_PBEsol_in_J/(K·mol_of_atoms)": 16.2}, "structure": {"cell": {"a": 3.068, "c": 3.514}, "sites": [["Mg", "1a", 0, 0, 0], ["B", "2d", "1/3", "2/3", 0.5]], "relaxed_in": "r²SCAN", "starting_structure": "a measured one from the Crystallography Open Database"}, "notes_on_the_results": {"notes": ["Harmonic phonons with PBEsol, by frozen waves at 12 distinct wavevectors, interpolated by phonopy from a superlattice that is at least 12 Å across. The crystal was first relaxed again in that method, from 9.55 to 9.48 Å³ per atom. The electrons are smeared by 0.15 eV, which weakens any anomaly that comes from the Fermi surface.", "Structure in PBEsol: {\"group\": \"P6/mmm\", \"cell\": {\"a\": 3.063, \"c\": 3.499}, \"sites\": [[\"Mg\", \"1a\", 0, 0, 0], [\"B\", \"2d\", \"1/3\", \"2/3\", 0.5]]} Neighbours: Mg has 12 B at 2.49 Å and 6 Mg at 3.06 Å. B has 3 B at 1.77 Å and 6 Mg at 2.49 Å.", "Stability: no mode is imaginary at the wavevectors that were calculated, and the interpolation finds none between them, though it can miss a weak instability to a uniform strain.", "At Γ the optical modes are at 341 (×2), 409, 581 (×2) and 692 cm⁻¹. The whole spectrum's top is 809 cm⁻¹.", "On the zone's boundary, where a wave doubles the cell, the lowest mode at each point is 231 cm⁻¹ at A, 258 cm⁻¹ at M and 262 cm⁻¹ at L. The softest has 100% of its kinetic energy on Mg, and moves the atoms mostly perpendicular to c. Mg moves furthest.", "The spectrum has no gap wider than 6 cm⁻¹.", "The mean frequency is 481 cm⁻¹. By element it is 281 for Mg and 582 for B. At 298 K the root-mean-square displacement along one axis, averaged over all directions, is 0.071 Å for Mg and 0.065 Å for B.", "The zero-point energy is 89.5 meV per atom, and the vibrational free energy, with it, is 77 meV per atom at 298 K, 18 at 600 K and −113 at 1000 K. At 298 K the entropy is 11.5 and the heat capacity at constant volume 16.2 J/(K·mol of atoms), which is 65% of 3R. These leave out anharmonicity, thermal expansion and the electrons' part.", "Along (ζ, 0, 0), ζ = 0: 0 (×3), 341 (×2), 409, 581 (×2), 692; ζ = 1/8*: 89, 130, 183, 361, 388, 403, 620, 626, 688; ζ = 1/4: 170, 207, 279, 386, 401, 514, 659, 705, 707; ζ = 3/8*: 243, 246, 323, 382, 438, 578, 646, 738, 769; ζ = 1/2: 258, 269, 337, 428, 461, 492, 733, 735, 757.", "Along (ζ, ζ, 0), ζ = 0: as above; ζ = 1/6*: 193, 229, 293, 381, 448, 530, 644, 728, 741; ζ = 1/4: 262, 271, 318, 394, 551, 568, 648, 777, 791; ζ = 1/3*: 274, 302 (×2), 465 (×2), 674, 728 (×2), 790; ζ = 1/2: 258, 269, 337, 428, 461, 492, 733, 735, 757.", "Along (0, 0, ζ), ζ = 0: as above; ζ = 1/8*: 62 (×2), 114, 333 (×2), 411, 580 (×2), 687; ζ = 1/4: 123 (×2), 211, 311 (×2), 412, 569 (×2), 671; ζ = 3/8*: 181 (×2), 277 (×2), 284, 401, 545 (×2), 647; ζ = 1/2: 231 (×2), 236 (×2), 320, 387, 531 (×2), 635."]}, "run_times": {"this_calculation": ["PBEsol single point, 2 runs (3 atoms): 1 s (448 k-points) and 2 s (20×20×20 k-mesh) on 4 vCPUs (Intel Xeon).", "PBEsol single point, 26 runs: from 4 s (3 atoms, 20×20×20 k-mesh) to 31 s (12 atoms, 2,000 k-points) on 16 vCPUs, summing to 7.1 min.", "PBEsol relaxation, 2 runs (3 atoms, 5 steps): 3 s (1,584 k-points) and 9 s (9,196 k-points) on 4 vCPUs (Intel Xeon).", "phonopy, phonon spectrum and thermal properties from given force constants (3 atoms): 2 s on 4 vCPUs (Intel Xeon).", "phonopy, phonon dispersion from given force constants (3 atoms): 3 s on 4 vCPUs (Intel Xeon).", "Together these used 1.9 vCPU-hours."]}}